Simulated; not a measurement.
{"formula": "Ba3ZnON2", "space_group": "P4/mmm", "property": "point defect", "of": {"defect": "Li on Zn's site"}, "method": {"name": "r²SCAN supercell at one k-point, searched from several starting structures in PBEsol, relaxed in VASP, given its energies by single points in our DFT code, corrected for its size, and set against HSE06's band edges", "program": "VASP 6.6.1 for the supercells' structures, with our DFT code for their energies, our DFT code for the band edges and the permittivity, and pydefect 0.10.1 for the correction", "known_error": "Twenty-four acceptors' levels were 0.26 eV from measured ones on average, and mostly too deep; formation energies were 0.5 eV off for Schottky and Frenkel pairs, nearly all in halides, and a like calculation of neutral oxygen vacancies was 0.8 eV off. All those tests but the oxygen vacancies' had VASP's energies for the supercells, and not our DFT code's. The cells weren't relaxed again in our DFT code, which would usually change the energies only slightly."}, "notes": ["Charges from +1 to −1 were calculated, in a supercell of 56 atoms whose images lie 11.6 Å apart. There, at one mean-value k-point, away from Γ, VASP relaxed nine defect structures with PBEsol, and then, with r²SCAN, the best at each charge that the defect held. A relaxation stops, often at its first step in the second functional, once it is predicted to gain under 4 meV more in the first or 8 meV in the second, and that gain is counted. One that runs out of steps may have up to 50 meV left. The size correction (after Kumagai and Oba) uses a static permittivity of 53 to 56 by axis.", "N₂ and O₂ are taken as no richer than at 1000 K and 1 bar, and all else is at 0 K.", "Only the nearest neighbours are listed, so longer bonds may be left out."], "caution": "Some of these results are doubtful; see the notes after them.", "structure": {"cell": {"a": 4.107, "c": 9.167}, "sites": [["Ba", "1a", 0, 0, 0], ["Ba", "2h", 0.5, 0.5, 0.2818], ["Zn", "1b", 0, 0, 0.5], ["O", "1c", 0.5, 0.5, 0], ["N", "2g", 0, 0, 0.3011]], "relaxed_in": "r²SCAN", "starting_structure": "a calculated one from the Materials Project"}, "values": {"host_band_gap_eV": 1.29, "stable_charges": [0, -1], "transition_levels": [{"charges": "0/-1", "above_valence_band_eV": 0.0, "below_conduction_band_eV": 1.29, "kind": "shallow acceptor"}], "formation_energy_with_fermi_level_at_valence_band_top_eV": {"0": 2.15, "-1": 2.15}, "formation_energy_with_fermi_level_in_mid_gap_eV": 1.51, "growth_for_these_energies": {"favours_the_defect": "most", "chemical_potentials_from_elements_at_0_K_eV": {"Li": -0.41, "Zn": -0.23}, "in_equilibrium_with": ["the phases into which the crystal would decompose, in its place", "N₂ gas at 1000 K and 1 bar", "solid BaO from the Materials Project", "solid Ba₂ZnN₂ from the Materials Project", "solid Ba₁₂N₇ from our own calculations", "solid Li₂O from the Materials Project"]}}, "ground_state": {"method": "r²SCAN", "program": "our DFT code", "energy_above_hull_meV_per_atom": 9, "magnetic_order": "none"}, "notes_on_the_results": {"notes": ["Aligned by the mean electrostatic potential, HSE06's valence-band top lies 0.48 eV below r²SCAN's, and its conduction-band bottom 0.21 eV above r²SCAN's, whose gap is 0.60 eV with the supercell's settings. Unless it is said below, a deep level stays put while those edges move, so its depth changes by that edge's shift.", "The formation energies and levels are from single points in our DFT code with r²SCAN, at the same k-point, on the structures that VASP relaxed: the perfect cell's and the defect's at charges of +1 and −1. The elements' energies are our DFT code's too, as the chemical potentials are. The structures, the spins, the orbitals that decide which states count and the band masses are VASP's. So are r²SCAN's own gap and band edges above.", "The level (0/−1) is shallow: no deeper state of its hole was found by a search that began in PBEsol, and a hydrogen-like model with a calculated band mass of 0.77 free-electron masses binds it by under 0.01 eV.", "At a charge of −1, it has 2 N at 1.92 Å, where Zn had 2 N at 1.82 Å.", "These energies put the crystal 9 meV per atom above its competing phases of other formulas, which is within the functional's error, so it is taken as level with them, which narrows the chemical potentials' range or fixes them.", "With the Fermi level at the valence-band top, the formation energy is 5.80 eV at a charge of +1. By these runs that charge is never stable, and in a larger cell the defect may not keep it.", "The remaining notes are on the crystal's structure and ground state.", "At its size, the gap in r²SCAN is typically 20 to 40% too narrow, by our tests, and can be under half the real one."]}, "run_times": {"this_property": ["Our DFT code, r²SCAN single point (7 atoms, 64 k-points): 7 s on 4 vCPUs (Intel Xeon).", "Our DFT code, HSE06 single point with band energies (7 atoms, 147 k-points, bands at 2 k-points): 57 s on 16 vCPUs (Intel Xeon).", "Our DFT code, r²SCAN single point with band energies (7 atoms, 128 k-points, bands at 4 k-points): 9 s on 4 vCPUs (Intel Xeon).", "Our DFT code, r²SCAN DFPT Γ-point phonons, permittivity and Born charges with their ground state (7 atoms, 256 k-points, further k-points of its own for the field's response): 50 s on 16 vCPUs (AMD EPYC).", "Our DFT code, r²SCAN DFPT Γ-point phonons with their ground state (7 atoms, 968 k-points): 51 s on 16 vCPUs (AMD EPYC).", "pydefect, finite-size charge corrections, 8 runs: 2 to 3 s each on 4 vCPUs (AMD EPYC), summing to 17 s.", "Our DFT code, r²SCAN single point, 3 runs (56 atoms, 1 k-point): from 28 s to 58 s (charged cell) on 4 vCPUs (Intel Xeon), summing to 2.4 min.", "Its runs, timed or not, include those on the perfect crystal, and any on an element, but not those behind its hull of competing phases."]}}